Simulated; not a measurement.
{"formula": "Bi3Mn4O12(NO3)", "space_group": "P312", "property": "phonon spectrum", "method": {"name": "harmonic phonons by finite displacements in r²SCAN+U+rVV10", "program": "The DFT code for the forces and phonopy 4.13 for the dynamical matrices, with our own scripts for the force constants, their interpolation and the sums", "known_error": "In our tests of r²SCAN on magnetic insulators, mostly with a U, the highest optical frequency at Γ, without any longitudinal shift, was typically 1% from the measured one and at worst 35% (17 crystals), and the entropy, which lacks the spins' part, up to 22% too low (4). Those tests had phonopy's usual interpolation, and not this one, which hasn't been tested against measurement. It's least sure for the softest sound waves, which it can make too stiff or too soft, and so for the displacements, above all in layers, chains or molecules."}, "notes": ["The force constants are from frozen waves at 6 distinct wavevectors, on a superlattice that is at least 9 Å across.", "Its magnetic state has less symmetry than its space group, as has any distortion that comes with it, which can split modes, and where it makes two kinds of one named point, the softer is listed.", "The LO–TO splitting is from Born charges and ε∞ found by perturbation theory with PBEsol+U, on the crystal as relaxed in PBEsol+U, with a U of 3.9 eV on Mn, so the longitudinal modes and the highest frequency are less sure than the rest.", "The optical frequencies at Γ are without the shift of the longitudinal modes.", "The sums over the modes are given whether or not the crystal survives to each temperature, and leave out anharmonicity, thermal expansion and the spins' part.", "An instability between the calculated wavevectors could be missed, as could a weak one to a uniform strain.", "The Debye temperature is that of a Debye spectrum with the same mean frequency, and can lie far from the usual one, which rests on the sound waves.", "The vibrations are calculated without spin–orbit coupling, which can shift them with such heavy atoms.", "The remaining notes are on the crystal's structure and ground state.", "In our tests on oxides, the gap in r²SCAN with a U missed measured ones by 0.5 eV on average, and was about as often too wide as too narrow.", "With spin–orbit coupling a gap in r²SCAN+U+rVV10 is usually too narrow, so it needn't be nearer the real one than the gap without.", "r²SCAN+U+rVV10 can choose the wrong magnetic order, or give one to a crystal that really has none."], "caution": "Some of these results are doubtful; see the notes after them.", "structure": {"cell": {"a": 4.961, "c": 13.038}, "sites": [["Bi", "1a", 0, 0, 0], ["Bi", "2g", 0, 0, 0.3565], ["Mn", "2h", "1/3", "2/3", 0.1862], ["Mn", "2i", "2/3", "1/3", 0.1866], ["N", "1d", "1/3", "2/3", 0.5], ["O", "3k", 0.4792, 0.5208, 0.5], ["O", "6l", 0.0008, 0.3634, 0.7297], ["O", "6l", 0.3763, 0.0003, 0.1093]], "relaxed_in": "r²SCAN+U+rVV10 (U = 1.7 eV on Mn)", "starting_structure": "a calculated one from the Materials Project"}, "values": {"has_imaginary_modes": false, "highest_frequency_cm-1": 1404, "optical_frequencies_at_gamma_cm-1": [53, 53, 66, 66, 75, 80, 80, 92, 100, 101, 101, 147, 158, 159, 162, 162, 169, 183, 233, 238, 243, 248, 257, 260, 290, 336, 339, 341, 349, 351, 371, 374, 403, 407, 407, 410, 486, 487, 489, 490, 509, 510, 522, 532, 540, 545, 549, 550, 581, 584, 596, 603, 626, 634, 637, 642, 645, 696, 698, 722, 722, 736, 823, 1082, 1373, 1376], "highest_longitudinal_frequency_at_gamma_cm-1": 1384, "frequencies_at_zone_boundary_cm-1": {"A": [16, 16, 42, 46, 47, 68, 68, 72, 80, 81, 81, 100, 101, 149, 157, 158, 158, 163, 163, 171, 182, 230, 236, 246, 250, 257, 260, 306, 336, 338, 340, 350, 352, 373, 374, 403, 407, 407, 410, 486, 487, 489, 490, 509, 510, 522, 532, 540, 545, 549, 550, 581, 584, 596, 603, 626, 634, 642, 645, 682, 696, 722, 722, 735, 736, 824, 1082, 1374, 1376], "L": [59, 62, 74, 75, 81, 86, 88, 91, 96, 96, 97, 108, 109, 117, 126, 131, 154, 163, 171, 188, 204, 236, 240, 267, 269, 272, 273, 304, 308, 315, 321, 337, 347, 348, 355, 389, 391, 403, 410, 477, 477, 500, 501, 525, 527, 544, 544, 548, 549, 556, 563, 571, 576, 599, 601, 620, 670, 670, 677, 679, 683, 684, 687, 720, 729, 821, 1074, 1366, 1404], "M": [59, 64, 71, 77, 77, 83, 88, 90, 94, 96, 99, 106, 118, 121, 122, 127, 158, 163, 168, 188, 203, 236, 241, 267, 270, 272, 273, 303, 308, 315, 321, 336, 347, 350, 354, 389, 391, 403, 410, 477, 477, 500, 501, 525, 527, 544, 544, 548, 549, 556, 563, 571, 576, 599, 601, 620, 670, 670, 673, 679, 683, 684, 690, 720, 730, 820, 1074, 1366, 1404]}, "dispersion_cm-1": {"(ζ, 0, 0)": {"ζ = 0": [0, 0, 0, 53, 53, 66, 70, 75, 80, 83, 92, 99, 101, 101, 147, 159, 162, 162, 169, 174, 183, 234, 238, 243, 248, 257, 260, 290, 336, 339, 341, 349, 351, 371, 374, 404, 407, 407, 410, 487, 488, 490, 500, 509, 510, 530, 540, 542, 548, 550, 581, 584, 593, 603, 626, 634, 637, 642, 645, 665, 696, 698, 722, 723, 736, 823, 1082, 1374, 1384], "ζ = 1/4*": [40, 57, 60, 70, 74, 81, 85, 88, 90, 94, 97, 107, 112, 116, 134, 146, 151, 160, 166, 195, 198, 224, 228, 241, 252, 261, 263, 299, 317, 341, 344, 349, 352, 366, 368, 386, 390, 404, 409, 483, 483, 503, 503, 517, 518, 535, 542, 547, 557, 567, 569, 572, 594, 599, 609, 621, 655, 659, 661, 677, 683, 694, 703, 721, 728, 822, 1078, 1370, 1395], "ζ = 1/2": [59, 64, 71, 77, 77, 83, 88, 90, 94, 96, 99, 106, 118, 121, 122, 127, 158, 163, 168, 188, 203, 236, 241, 267, 270, 272, 273, 303, 308, 315, 321, 336, 347, 350, 354, 389, 391, 403, 410, 477, 477, 500, 501, 525, 527, 544, 544, 548, 549, 556, 563, 571, 576, 599, 601, 620, 670, 670, 673, 679, 683, 684, 690, 720, 730, 820, 1074, 1366, 1404]}, "(ζ, ζ, 0)": {"ζ = 0": [0, 0, 0, 53, 53, 66, 70, 75, 80, 83, 92, 99, 101, 101, 147, 158, 162, 162, 169, 174, 183, 233, 239, 243, 248, 257, 260, 290, 336, 339, 342, 349, 351, 371, 374, 403, 407, 408, 410, 487, 487, 490, 504, 509, 510, 525, 540, 543, 546, 550, 581, 584, 595, 602, 626, 634, 637, 642, 645, 667, 696, 698, 722, 723, 736, 823, 1082, 1375, 1382], "ζ = 1/3*": [63, 75, 77, 78, 80, 84, 89, 90, 96, 103, 110, 112, 121, 139, 142, 142, 150, 157, 158, 197, 198, 209, 232, 268, 269, 279, 280, 308, 309, 315, 317, 341, 354, 364, 369, 370, 375, 408, 415, 469, 471, 515, 516, 518, 518, 540, 542, 543, 549, 553, 557, 578, 587, 593, 602, 612, 658, 672, 676, 678, 683, 684, 689, 723, 727, 820, 1073, 1379, 1392], "ζ = 1/2": [59, 64, 71, 77, 77, 83, 88, 90, 94, 96, 99, 106, 118, 121, 122, 127, 158, 163, 168, 188, 203, 236, 241, 267, 270, 272, 273, 303, 308, 315, 321, 336, 347, 350, 354, 389, 391, 403, 410, 477, 477, 500, 501, 525, 527, 544, 544, 548, 549, 556, 563, 571, 576, 599, 601, 620, 670, 670, 673, 679, 683, 684, 690, 720, 730, 820, 1074, 1366, 1404]}, "(0, 0, ζ)": {"ζ = 0": [0, 0, 0, 53, 53, 66, 66, 79, 80, 80, 92, 100, 101, 138, 158, 159, 161, 162, 162, 171, 183, 233, 238, 243, 248, 257, 260, 304, 336, 339, 341, 349, 351, 372, 374, 403, 407, 407, 410, 486, 487, 489, 490, 509, 510, 522, 532, 540, 545, 549, 550, 581, 584, 597, 603, 626, 634, 642, 645, 677, 696, 722, 722, 726, 736, 823, 1082, 1373, 1376], "ζ = 1/4*": [11, 11, 26, 49, 50, 66, 68, 79, 80, 81, 84, 100, 101, 143, 158, 159, 160, 162, 163, 171, 183, 232, 237, 244, 249, 257, 260, 305, 336, 338, 341, 350, 352, 372, 374, 403, 407, 407, 410, 486, 487, 489, 490, 509, 510, 522, 532, 540, 545, 549, 550, 581, 584, 596, 603, 626, 634, 642, 645, 679, 696, 722, 722, 729, 737, 824, 1082, 1373, 1376], "ζ = 1/2": [16, 16, 42, 46, 47, 68, 68, 72, 80, 81, 81, 100, 101, 149, 157, 158, 158, 163, 163, 171, 182, 230, 236, 246, 250, 257, 260, 306, 336, 338, 340, 350, 352, 373, 374, 403, 407, 407, 410, 486, 487, 489, 490, 509, 510, 522, 532, 540, 545, 549, 550, 581, 584, 596, 603, 626, 634, 642, 645, 682, 696, 722, 722, 735, 736, 824, 1082, 1374, 1376]}}, "density_of_states": {"bin_width_cm-1": 100, "percent_of_modes": [15, 14, 10, 14, 6, 19, 12, 3, 1, 0, 1, 0, 0, 3, 0]}, "mean_frequency_cm-1": 410, "mean_frequency_by_element_cm-1": {"Bi": 106, "Mn": 347, "N": 920, "O": 454}, "debye_temperature_of_the_mean_frequency_K": 787, "widest_gap_cm-1": 284, "branch_groups": [{"branches": 39, "range_cm-1": [0, 415], "kinetic_energy_percent": {"O": 52, "Mn": 23, "Bi": 23}}, {"branches": 26, "range_cm-1": [468, 737], "kinetic_energy_percent": {"O": 88, "Mn": 11}}, {"branches": 1, "range_cm-1": [820, 824], "kinetic_energy_percent": {"N": 78, "O": 22}}, {"branches": 1, "range_cm-1": [1073, 1082], "kinetic_energy_percent": {"O": 100}}, {"branches": 2, "range_cm-1": [1366, 1404], "kinetic_energy_percent": {"N": 70, "O": 30}}], "zero_point_energy_meV_per_atom": 76.3, "vibrational_free_energy_meV_per_atom": {"50 K": 76, "100 K": 74, "200 K": 64, "298 K": 47, "600 K": -38, "1000 K": -205}, "vibrational_entropy_J_per_K_mol_atoms": {"50 K": 1.9, "100 K": 5.8, "200 K": 13.2, "298 K": 19.6, "600 K": 33.9, "1000 K": 45.8}, "isochoric_heat_capacity_J_per_K_mol_atoms": {"50 K": 3.7, "100 K": 7.8, "200 K": 14.0, "298 K": 17.9, "600 K": 22.5, "1000 K": 23.9}, "isochoric_specific_heat_at_298_K_J_per_g_K": 0.373, "mean_on_site_force_constant_N_per_m": {"Bi": 201, "Mn": 475, "N": 906, "O": 253}, "rms_displacement_along_one_axis_at_298_K_Å": {"Bi": 0.075, "Mn": 0.065, "N": 0.115, "O": 0.111}, "rms_displacement_along_one_axis_at_0_K_Å": {"Bi": 0.031, "Mn": 0.035, "N": 0.059, "O": 0.062}, "rms_displacement_by_axis_at_298_K_Å": {"Bi": {"c": 0.072, "perpendicular to c": 0.076}, "Mn": {"c": 0.075, "perpendicular to c": 0.059}, "N": {"c": 0.134, "perpendicular to c": 0.103}, "O": {"c": 0.137, "perpendicular to c": 0.095}}}, "ground_state": {"method": "r²SCAN+U+rVV10", "program": "dft", "energy_above_hull_meV_per_atom": 0, "magnetic_order": "antiferromagnetic"}, "notes_on_the_results": {"notes": ["For the interpolation, each force constant, apart from the dipoles' part, which is summed by Ewald's method, is shared among its pair's periodic images, with weights that fall as the seventh power of their distance, and the shares are then adjusted to meet Born and Huang's conditions of rotational invariance and zero stress. That leaves the modes at the superlattice's own wavevectors as they were calculated.", "The zone's boundary is listed only where a wave doubles the cell. The softest mode there has 60% of its kinetic energy on Bi, 21% on Mn and 19% on O, and moves the atoms mostly perpendicular to c.", "The displacements are rough, since they rest on long waves that slide layers, chains or molecules past one another.", "The forces are those of its calculated antiferromagnetic order at 0 K.", "The dispersion's lines are in the reciprocal axes of the conventional cell, and run from Γ up to the wave that doubles the primitive cell. A point with * is interpolated, which is least sure for the lowest branches, and can make a real mode imaginary, or an imaginary one real. At ζ = 0 the longitudinal modes have their shift for that direction. On a superlattice under 10 Å across, a low mode with * can be off by half or more, as one was in our test of HfVGe. The moments make some equivalent directions unlike. Each line is only one of those, and its indices don't say which.", "The remaining notes are on the crystal's structure and ground state.", "The crystal's relaxation began in space group P3 with 23 atoms in the primitive cell, and ended within 0.03 Å of the higher symmetry of space group P312.", "The ground state's band edges weren't searched for again with spin–orbit coupling, so its gap with that may be too wide."]}, "run_times": {"this_property": ["r²SCAN+U+rVV10 single point, 317 runs (spin-polarised): from 55 s (46 atoms, 48 k-points) to 4.4 min (92 atoms, 24 k-points) on 16 vCPUs (AMD EPYC), summing to 13 h.", "PBEsol+U single point (46 atoms, 20 k-points, spin-polarised): 21 s on 16 vCPUs (AMD EPYC).", "PBEsol+U relaxation, 2 runs (46 atoms, spin-polarised): 67 s (20 k-points, 9 steps) and 1.9 min (96 k-points, 2 steps) on 16 vCPUs (AMD EPYC).", "PBEsol+U single point with band energies, 2 runs (46 atoms, 96 k-points, spin-polarised): 1.8 min (bands at 24 k-points) and 3.4 min (bands at 107 k-points) on 16 vCPUs (AMD EPYC).", "PBEsol+U DFPT permittivity and Born charges with their ground state (46 atoms, 48 k-points, further k-points of its own for the field's response, spin-polarised): 5.7 min on 16 vCPUs (AMD EPYC).", "phonopy, phonon spectrum and thermal properties from given force constants (23 atoms): 12 s on 4 vCPUs (AMD EPYC).", "phonopy, phonon spectrum and thermal properties from given force constants (23 atoms): 2.4 min on 1 vCPU (Intel Xeon).", "phonopy, phonon density of states from given force constants (23 atoms): 55 s on 1 vCPU (Intel Xeon).", "phonopy, phonon dispersion from given force constants (23 atoms): 1 s on 1 vCPU (Intel Xeon).", "Together these used 212 vCPU-hours."]}}